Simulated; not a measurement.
{"film": "amorphous In–Ta oxide (In:Ta = 5:1)", "defect": "one added H", "series": "Added H atoms in amorphous In–Ta oxide (In:Ta = 5:1), from site to site", "method": "Plane-wave PAW DFT in our DFT code, at the one k-point (¼, ¼, ¼) and at the film's own fixed lattice. r²SCAN found the structures, with the middle of a smooth cutoff at 330 eV in the searches and then at 540 eV. HSE06, DD-PBE0 and HISS are single points at those structures, at 510 eV. DD-PBE0 has 1/ε∞ = 0.243 of exact exchange, by the film's calculated ε∞, and HISS is a double range-separated hybrid. An even number of electrons was relaxed without spin, and then tested for a lower magnetic state in r²SCAN, but in the hybrids' single points only at saddles with a narrow gap, and where Ta has about a fifth or more of r²SCAN's highest filled level. \"HSE06, relaxed\" is no single point, but has each structure converged again in HSE06. At each charge DFT relaxed starting structures about the site, and for a full shell that stayed there a learned potential proposed more. The lowest form at the site was taken, which needn't be the lowest in the cell. Where hops were searched, it then settled, step by step, into any lower minimum that it reaches with its electrons kept, either over less than 0.2 eV or, if that minimum is no hop away, by a way no higher than its lowest hop. Values are for the settled form unless they say otherwise. No search was made for single electrons on one or two Ta ions, which r²SCAN may not hold. H was searched throughout one sphere, of radius 3.5 Å about an O, so its forms lie at different places. At +1 it's a hydroxyl. At −1 it was searched as H⁻ on metal, and separately as a hydroxyl beside two electrons that metals trap within 4.2 Å of the H, and a level takes the lower of those in each method unless it says otherwise. That second search mostly began by drawing two metals together as the O between them made way, or by making room for a lone pair on any Sn, Sb or Ge. It had no learned potential, hops or settling, so how fast its form arises is unknown, and charge 0 wasn't started from it. A formation energy has the Fermi level at the conduction edge, counts O from ½O₂ and H from ½H₂ at rest, and has Kumagai and Oba's correction for a charge's images. A level (q/q′) is the Fermi level at which those charges tie. Levels are counted from the same method's conduction edge in the perfect cell, with its atoms at rest, so a negative one is in the gap and a positive one in the band. That edge is at Γ, from a 2×2×2 mesh. Electrons that spread over more than a quarter of the atoms are the band's, and give no value. Atoms' shares and charges, lengths and harmonic wavenumbers are r²SCAN's. A free energy adds the ideal gas and three modes for each atom that comes or goes, and no other change in the film's vibrations or edges. To see whether the glass itself had relaxed, each full shell's form was undone, with any missing O put back in the best of up to 25 holes. A form one hop away wasn't, and may include such a gain. It's the end of one of the lowest few hops, and others may end lower. A metal counts as bonded to O and to H within 2.65 and 2.45 Å for In and 2.6 and 2.3 Å for Ta. A bond to O is broken or made if it passes that by 0.15 Å on both sides. Coordinates are in Å from the O, the vacant site, the H or the middle of two H.", "film's_making": "The film is modelled by 6 cubic and periodic cells of 160 atoms, with no surface and no hydrogen of their own. They're fully oxidised (In at +3, Ta at +5), so no cation dopes them, and they have no carriers. A learned potential cooled each from a melt, at 30 K/ps from 1,900 to 700 K, at no pressure. Its cations began mixed at random, and cells so small can't show whether they would separate. r²SCAN relaxed the cells to zero pressure, though a cube keeps a shear stress, mostly of 1 to 2 GPa, and aged them: it put a vacancy (neutral, and +2) or a proton at each O, or a hydride beside each metal atom, relaxed, undid that and relaxed again, and kept forms that were over 0.04 eV lower with no O–O or metal–metal bond. A wider search can still find lower ones. A sputtered or ALD film isn't made so, and its structure may differ.", "known_errors": "A random sample of defects was repeated, across some tens of amorphous oxides of In or Sn with various other cations. At the same structures, 34 r²SCAN levels differed in VASP by 0.03 eV, and 70 formation energies by 0.05 (root mean squares; 2 and 4% of the gap). From each method's conduction edge, 136 levels lay on average 0.53 eV higher in r²SCAN than in the RPA with G₀W₀'s edge, and 0.38 higher in HSE06 (20 and 14% of G₀W₀'s gap). DD-PBE0's and HISS's differed from the RPA's by 2 and 4% of it (root mean squares), though their gaps are 19 and 23% wider. None of those was a one-electron level, or that of a hydroxyl's own search. At 16 sites in ten oxides with other cations than In, Ga and Zn, about 50% more starts were added to r²SCAN's search for a hydroxyl at −1. Fourteen kept their energy within 0.05 eV. One came out 0.09 eV higher, and one 0.74 lower, which lowers its level by about a third of r²SCAN's gap. The following tests are of the same methods in amorphous In–Ga–Zn oxides. At 34 sites r²SCAN's search was repeated with twice the effort and another seed. Of their 60 forms, 49 kept their energy within 0.05 eV. Seven came out lower, by up to 0.4 eV (about 30% of r²SCAN's gap), and four higher, by up to 0.75. Forms in five compositions were relaxed again in cells eight times as large, in r²SCAN at the lower cutoff and with no new search. Some bare vacancies then gave their electrons to the band, and fell by 0.4 to 1.5 eV (30% of r²SCAN's gap or more), so the small cell can hold forms that a film wouldn't. They were all three neutral ones whose filled level lay within 0.3 eV of the conduction edge, three of 13 from there to 0.7, and seven of nine at +1 within 0.6, but none of 13 deeper forms. With electrons kept at the defect, 39 levels moved by 0.05 eV (root mean square; 4% of that gap), and 81 formation energies by 0.06, but 20 others, in which more than five atoms move over 0.5 Å, by 0.18 (15%). Those tests were made before the hydroxyl was searched at −1. With about twice the starts its energy stayed within 0.05 eV at 17 of 24 sites, fell at six, by up to 0.3 eV (about 25% of r²SCAN's gap), and rose at one, by 0.4. A site then also starts from the whole cell's other minima, which lowered about one in eight, by a median of 0.3 eV and up to 1.2. Others may be missed by as much. In cells eight times as large, 20 forms with two electrons trapped beside one H were relaxed again too. Five of the nine whose filled level lay over r²SCAN's conduction edge or within 0.3 eV of it gave them to the band, but none of 11 deeper ones. With their electrons kept, their levels moved by 0.05 eV (root mean square; 3% of r²SCAN's gap). With the hydroxyl, 13 r²SCAN levels differed in VASP by 0.02 eV (2% of the gap), and 11 lay on average 0.57 eV over the RPA's, HSE06's 0.36 over, DD-PBE0's 0.04 under and HISS's 0.06 over (19, 12, 1 and 2% of G₀W₀'s gap). The correction for images puts its whole charge at the H, which by a model of two point charges lowers its level by about 0.02 eV.", "lab_check": "Nothing that this method gives for defects in this film has been checked against measurements. Against six measured amorphous oxides with Sn or Mg, HSE06's gaps were on average 31% too narrow, and HISS's and DD-PBE0's 12 and 15% off (root mean squares). What follows is of the same method in oxides of In, Ga and Zn alone. We found no measured thermodynamic level or formation energy of this defect in an amorphous film, so those and their trends with composition are unchecked. r²SCAN and HSE06 make H a shallow donor in crystalline ZnO, In₂O₃ and β-Ga₂O₃, as H or muonium is observed to be, while DD-PBE0 and HISS put its (+1/−1) level 0.3 eV under β-Ga₂O₃'s conduction edge. In dense amorphous InGaZnO₄ each method makes the lowest H⁺ stabler than the lowest H⁻ up to the conduction edge, in all eight cells, and in HSE06 no neutral atom was stable at any of 58 sites, as measured carriers and muons imply. A hydroxyl beside two trapped electrons, which was searched after that check, is stabler than the cell's lowest H⁺ at the edge in one of them in DD-PBE0 and HISS, and in none in r²SCAN or HSE06. With no bar set, H⁻'s filled level there (at the 50 or so sites where it stood out from the valence band) was on average 27% shallower in HSE06 than a measured state that grows with H but may be OH's, and 3 to 6% deeper in HISS and DD-PBE0. Five of hydrogen's harmonic wavenumbers in crystalline ZnO and In₂O₃ were 5.3% from measured ones in r²SCAN (root mean square, with the stretches' anharmonicity taken out), which just misses our bar of 5%. HSE06's gap of amorphous InGaZnO₄ is 21% under measured ones, and DD-PBE0's and HISS's are 8 to 9% over.", "cell": {"atoms": "In50 Ta10 O100", "side_Å": 12.94, "film's_density_g/cm³": 7.25}, "site": "cell 5, site 77, an O that was chosen at random, apart from its cell's others", "cell's_gap_eV": {"r²SCAN": 1.64, "HSE06": 2.66, "DD-PBE0": 3.3, "HISS": 3.59, "HSE06, relaxed": 2.7}, "calculated_static_permittivity_in_the_correction": 18.8, "charges": [{"charge": "+1", "starting_structures": "53, of which 7 went to another place or bonding", "hydrogen_is": "a hydroxyl", "hydrogen": [{"nearest_O_Å": 0.995, "next_O_Å": 1.73, "between_those_O_Å": 2.7, "nearest_O's_metals": "In at 2.11 Å (5 O), Ta at 2.16 Å (5 O)", "Bader_charge_e": 0.63}], "from_the_chosen_site_Å": 2.1, "film's_change": {"furthest_move": "O by 0.48 Å", "bonds_broken": "2 In–O"}, "atoms_within_3.5_Å_xyz": "H 0.00 0.00 0.00; O 0.59 -0.79 -0.14; O -0.69 1.59 -0.09; O -1.30 -0.40 2.07; In 2.47 0.13 -0.36; In -2.57 0.93 0.54; Ta 0.24 -2.25 -1.68; In -0.09 1.94 -2.09; O -1.06 -2.90 -0.35; O 1.96 1.64 -1.78; In 0.22 -1.80 2.55; O 2.33 1.82 1.06; In 0.40 2.92 1.21; O 0.71 -0.91 -2.99; O -1.56 0.73 -2.94", "H's_wavenumbers_cm⁻¹": [3119, 1137, 869], "formation_energy_eV": {"r²SCAN": -0.73, "HSE06": -0.54, "DD-PBE0": -0.25, "HISS": -0.16, "HSE06, relaxed": -0.51}, "of_which_the_images'_correction_in_r²SCAN_eV": 0.08, "a_lower_form_one_hop_away": {"hop": "the proton moves to another O", "barrier_in_r²SCAN_eV": 0.59, "formation_energy_eV": {"r²SCAN": -0.94, "HSE06": -0.72, "DD-PBE0": -0.44, "HISS": -0.39, "HSE06, relaxed": -0.66}}, "to_add_for_a_free_energy_eV": {"for its H, against 0.05 bar of H₂": {"100 °C": 0.44, "250 °C": 0.56}}}, {"charge": "0", "searched_without": "any start from the hydroxyl beside trapped electrons, which with one electron may be a form too, and the lowest", "starting_structures": "2, of which 1 trapped their charge elsewhere in the film and 1 gave electrons to the conduction band", "no_form": "r²SCAN found none here, and the hybrids weren't tried."}, {"charge": "−1", "searched_as": "H⁻ on metal", "starting_structures": "45, of which 12 went to another place or bonding and 7 gave electrons to the conduction band", "hydrogen_is": "H on metal", "hydrogen": [{"nearest_O_Å": 2.569, "its_metals": "In at 1.84 Å (4 O), In at 2.13 Å (5 O)", "Bader_charge_e": -0.44}], "from_the_chosen_site_Å": 2.92, "film's_change": {"furthest_move": "O by 0.82 Å", "move_over_0.5_Å": "6 O and 1 In", "bonds_broken": "4 In–O", "bonds_made": "4 In–O"}, "atoms_within_3.5_Å_xyz": "H 0.00 0.00 0.00; In -0.57 -1.45 0.98; In -0.64 1.57 1.28; O -1.98 -0.07 1.63; O 2.50 -0.47 0.68; O 0.25 1.52 -2.32; O 1.10 2.52 0.63; O 0.94 -2.66 -0.18; O -2.00 -0.37 -2.02; Ta 2.29 -1.48 -1.06; O 0.67 0.39 2.87; O -2.01 2.50 -0.20; O 2.59 0.14 -2.08; O -1.88 -2.80 0.00; In 1.76 2.60 -1.35; In -1.86 1.74 -2.30", "H's_wavenumbers_cm⁻¹": [1418, 860, 659], "highest_filled_Kohn–Sham_level_with_over_8%_on_H,_where_near_or_over_the_valence_edge_eV": {"r²SCAN": -1.58, "HSE06": -2.45, "DD-PBE0": -3.09, "HISS": -3.26, "HSE06, relaxed": -2.49}, "formation_energy_eV": {"r²SCAN": 0.74, "HSE06": 0.71, "DD-PBE0": 0.4, "HISS": 0.41, "HSE06, relaxed": 0.69}, "of_which_the_images'_correction_in_r²SCAN_eV": 0.04}, {"charge": "−1", "searched_as": "a hydroxyl beside two trapped electrons", "starting_structures": "88, of which 26 gave electrons to the conduction band, 14 went to another place or bonding and 9 trapped their charge elsewhere in the film. The structure given was relaxed from a minimum of another search in this cell", "hydrogen_is": "a hydroxyl", "hydrogen": [{"nearest_O_Å": 0.997, "next_O_Å": 1.66, "between_those_O_Å": 2.61, "nearest_O's_metals": "Ta at 2.23 Å (6 O), In at 2.28 Å (6 O), In at 2.35 Å (6 O)", "Bader_charge_e": 0.61}], "trapped_electrons": {"of_the_highest_filled_level": "In with 4 O has 20% (and gains 0.69 e), In with 4 O has 14% (and gains 0.43 e)", "closest_of_those_metals": "In–In at 2.80 Å, against 3.16 in the perfect film"}, "from_the_chosen_site_Å": 3.1, "film's_change": {"furthest_move": "O by 2.76 Å", "move_over_0.5_Å": "8 O and 2 In", "bonds_broken": "9 In–O", "bonds_made": "9 In–O and 1 Ta–O"}, "atoms_within_3.5_Å_xyz": "H 0.00 0.00 0.00; O 0.21 -0.47 0.85; O 0.22 1.12 -1.21; Ta 2.03 -1.52 0.11; In -0.37 1.23 2.26; O 1.07 -1.74 -1.63; In -1.77 1.59 -1.32; O 2.72 0.12 -0.91; In 2.00 2.20 -0.36; O -1.89 2.21 0.81; O 1.34 2.23 1.61; In 1.35 0.18 -2.81; In -0.90 -2.00 2.26; O -1.81 -0.23 2.68; In -1.02 -1.91 -2.45; O 0.93 -3.02 0.86; O 2.72 -0.68 1.78", "H's_wavenumbers_cm⁻¹": [3074, 1145, 746], "trapped_electrons'_Kohn–Sham_level_eV": {"r²SCAN": -1.2, "HSE06": -1.81, "DD-PBE0": -2.44, "HISS": -2.41, "HSE06, relaxed": -1.81}, "formation_energy_eV": {"r²SCAN": 0.28, "HSE06": 0.16, "DD-PBE0": -0.15, "HISS": -0.07, "HSE06, relaxed": 0.12}, "of_which_the_images'_correction_in_r²SCAN_eV": 0.06, "relaxed_at_+1,_in_r²SCAN_at_the_lower_cutoff": {"over_the_form_given_at_+1_eV": 1.98, "film's_furthest_atom_from_its_first_place_Å": 2.7}}], "level_(+1/−1)_from_the_conduction_edge_eV": {"r²SCAN": 0.51, "HSE06": 0.35, "DD-PBE0": 0.05, "HISS": 0.05, "HSE06, relaxed": 0.31}, "that_level_with_each_form_at_−1_eV": {"searched as H⁻ on metal": {"r²SCAN": 0.73, "HSE06": 0.62, "DD-PBE0": 0.33, "HISS": 0.29, "HSE06, relaxed": 0.6}, "searched as a hydroxyl beside two trapped electrons": {"r²SCAN": 0.51, "HSE06": 0.35, "DD-PBE0": 0.05, "HISS": 0.05, "HSE06, relaxed": 0.31}}, "that_level_with_the_lower_forms_one_hop_away_eV": {"r²SCAN": 0.61, "HSE06": 0.44, "DD-PBE0": 0.14, "HISS": 0.16, "HSE06, relaxed": 0.39}, "stable_charge_at_the_conduction_edge,_before_any_hop": {"r²SCAN": "+1", "HSE06": "+1", "DD-PBE0": "+1", "HISS": "+1", "HSE06, relaxed": "+1"}, "those_methods_agree_on_it": true, "notes": ["In the second form at −1, the film doesn't go back once the defect is undone, but in r²SCAN stays 2.26 eV over where it began.", "The second search at −1 passed over 1 of its lowest minima, as undoing such a one left the glass itself lower."], "note_on_the_runs": "A run of rough relaxations has up to four, with the time of all and the steps of the longest.", "run_times": ["rough r²SCAN relaxations of a search, in our DFT code, 58 runs (160 to 161 atoms): 72 to 2,269 s each on 4 vCPUs (AMD EPYC, AMD EPYC 9755, Intel Xeon).", "relaxations with a learned potential, and not DFT, 2 runs (161 atoms): 3 s each on one shared H100.", "r²SCAN relaxation and single point, in our DFT code, 7 runs (160 to 161 atoms): 242 to 603 s each on 8 vCPUs (AMD EPYC, Intel Xeon).", "single points in HSE06, DD-PBE0, HISS, with the search for lower states, in our DFT code, 4 runs (160 to 161 atoms): 44 to 85 s each on one H100.", "HSE06 relaxation and single point, in our DFT code, 4 runs (160 to 161 atoms): 24 to 37 s each on one H100.", "r²SCAN force constants by finite differences, in our DFT code, 3 runs (161 atoms): 353 to 614 s each on 8 vCPUs (AMD EPYC, Intel Xeon).", "the molecule H₂ in each method, in our DFT code (2 atoms): 69 s on one H200.", "single points in r²SCAN, HSE06, DD-PBE0, HISS, with the search for lower states, in our DFT code (160 atoms): 149 s on one H100.", "single points in HSE06, with the search for lower states, in our DFT code (160 atoms): 41 s on one H100."]}